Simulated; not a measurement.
{"material": "Re(0001) on WB(112) (α-MoB structure)", "family": "metal films on borides", "design": {"metal": "Re(0001)", "substrate": "WB(112)"}, "interface": "Re(0001) on WB(112) (α-MoB structure)", "metal_structure": "hcp", "model": "A clean film on a clean face, at 0 K. It is strained to a common cell with at least six of its atoms to a layer, and never to a smaller one or a multiple of that, even where the two lattices match, so it usually meets the face at many different sites. The work of adhesion is the work to part them, or twice the metal's surface energy if that is less. The contact angle follows from it by the Young–Dupré equation.", "method": "r²SCAN+rVV10 with PAW at 450 eV, in the DFT code. The learned potential PET-MAD searched for the face's reconstruction and the film's placing, and DFT relaxed the lowest that it found, with the ceramic's lower half held and the film's outer layers rigid. There is no dipole correction. Each material's crystal and surface energy, and an insulator's band edges, were calculated once beforehand, and aren't among this design's timed runs.", "check_against_measurements": {"summary": "The work of adhesion was compared with published wetting, mostly read at second hand (Samsonov 1973, Passerone 2006 and 2007, and others). Nearly all is of liquid drops, whose works were divided by 0.78, the median ratio of the liquids' measured tensions to the calculated surface energies. On 18 pairs, changes were 1.21 J/m² off, against 1.36 for predicting none. All 18 were calculated to wet fully, though 13 were measured at over 90°, perhaps on oxidised faces. Each value is then twice the metal's surface energy, whatever the substrate. With one disputed pair, Cu on TiB₂, the method is no better than predicting no change. The height is unchecked. Those pairs are all on TiB₂, ZrB₂ and HfB₂, so the other borides are unchecked, as are films of Sb, Bi and compounds.", "properties": {"work of adhesion": {"bar": "missed, with an error in a change of 1.21 J/m² where at most 0.45 was allowed, and 55% of signs right where 80% were needed", "least_change_taken_as_resolved": "1.3 J/m²"}}}, "work_of_adhesion_J_per_m2": 5.05, "work_to_part_J_per_m2": 5.05, "work_to_part_before_sides_relax_J_per_m2": 6.14, "work_to_part_by_PET_MAD_J_per_m2": 4.66, "given_back_as_sides_relax_J_per_m2": {"film": 0.56, "ceramic": 0.53}, "contact_angle_degrees": 55, "metal_surface_energy_J_per_m2": 3.21, "ceramic_surface_energy_mean_of_both_faces_J_per_m2": 2.81, "first_layer_above_highest_ceramic_atom_angstrom": 1.63, "first_layer_to_nearest_ceramic_atom": {"Re–B": {"least_angstrom": 2.13, "mean_angstrom": 2.3, "film_atoms": 17, "film_atoms_near_the_least": 17, "near_means_within_angstrom": 0.35}, "Re–W": {"least_angstrom": 2.56, "mean_angstrom": 2.76, "film_atoms": 17, "film_atoms_near_the_least": 16, "near_means_within_angstrom": 0.35}}, "in_the_top_angstrom_of_a_cell_of_the_bare_face": "4 B and 4 W", "area_angstrom2": 115.5, "film_principal_strains": [0.0554, -0.0185], "angle_as_laid_between_film_shortest_in_plane_bond_and_face_shortest_repeat_degrees": 10.2, "k_mesh": [3, 2, 1], "crystals": ["WB is indexed in I41/amd, with a = 3.124 Å, c = 16.869 Å, as DFT relaxed it. It started from the Crystallography Open Database's entry 9008954, which PET-MAD relaxed first."], "structure_relaxed_by_PET_MAD": {"cell_angstrom": [[4.417, 8.719, 0.0], [-8.835, 8.719, 0.0], [0.0, 0.0, 26.833]], "elements": ["B", "B", "B", "B", "B", "B", "W", "W", "W", "W", "W", "W", "W", "W", "W", "W", "W", "W", "B", "B", "B", "B", "B", "B", "B", "B", "B", "B", "B", "B", "W", "W", "W", "W", "W", "W", "W", "W", "W", "W", "W", "W", "B", "B", "B", "B", "B", "B", "B", "B", "B", "B", "B", "B", "W", "W", "W", "W", "W", "W", "W", "W", "W", "W", "W", "W", "B", "B", "B", "B", "B", "B", "B", "B", "B", "B", "B", "B", "W", "W", "W", "W", "W", "W", "W", "W", "W", "W", "W", "W", "B", "B", "B", "B", "B", "B", "Re", "Re", "Re", "Re", "Re", "Re", "Re", "Re", "Re", "Re", "Re", "Re", "Re", "Re", "Re", "Re", "Re", "Re", "Re", "Re", "Re", "Re", "Re", "Re", "Re", "Re", "Re", "Re", "Re", "Re", "Re", "Re", "Re", "Re", "Re", "Re", "Re", "Re", "Re", "Re", "Re", "Re", "Re", "Re", "Re", "Re", "Re", "Re", "Re", "Re", "Re", "Re", "Re", "Re", "Re", "Re", "Re", "Re", "Re", "Re", "Re", "Re", "Re", "Re", "Re", "Re", "Re", "Re"], "positions_angstrom": [[-5.533, 6.413, 5.5], [-5.533, 15.132, 5.5], [-1.116, 6.413, 5.5], [-4.404, 10.772, 5.5], [0.013, 2.053, 5.5], [0.013, 10.772, 5.5], [-2.214, 11.353, 5.838], [-6.631, 11.353, 5.838], [-2.214, 2.634, 5.838], [-3.307, 15.713, 5.838], [1.11, 6.994, 5.838], [-3.307, 6.994, 5.838], [-1.119, 8.739, 6.148], [-5.537, 8.739, 6.148], [3.298, 8.739, 6.148], [-4.402, 13.098, 6.148], [0.016, 4.379, 6.148], [-4.402, 4.379, 6.148], [-2.165, 13.721, 5.744], [2.252, 5.002, 5.744], [-2.165, 5.002, 5.744], [-3.356, 9.361, 5.743], [-7.773, 9.361, 5.743], [1.062, 9.361, 5.743], [-3.326, 14.515, 7.663], [1.091, 5.796, 7.663], [-3.326, 5.796, 7.663], [-2.195, 10.156, 7.663], [-6.613, 10.156, 7.663], [2.222, 10.156, 7.663], [-4.392, 10.815, 7.854], [0.025, 2.096, 7.854], [0.025, 10.815, 7.854], [-5.547, 6.456, 7.854], [-5.547, 15.174, 7.854], [-1.129, 6.456, 7.854], [-7.73, 8.185, 8.246], [1.104, 8.185, 8.246], [-3.313, 8.185, 8.246], [-2.209, 12.545, 8.246], [-6.626, 12.545, 8.246], [-2.209, 3.826, 8.246], [-4.417, 13.21, 8.42], [-0.0, 4.491, 8.42], [-4.417, 4.491, 8.42], [-1.104, 8.85, 8.42], [-5.522, 8.85, 8.42], [3.313, 8.85, 8.42], [-1.126, 13.968, 9.791], [-5.528, 13.953, 9.845], [-1.087, 5.262, 9.819], [-4.425, 9.598, 9.801], [-0.011, 0.865, 9.814], [0.025, 9.619, 9.817], [-2.187, 10.298, 9.959], [-6.626, 10.274, 9.921], [2.219, 10.298, 9.938], [-3.336, 14.644, 9.944], [1.089, 5.929, 9.949], [-3.318, 5.949, 9.949], [-5.544, 7.662, 10.439], [3.275, 7.618, 10.357], [-1.105, 7.68, 10.45], [-4.407, 11.995, 10.397], [0.016, 3.279, 10.376], [0.034, 12.041, 10.415], [-2.207, 12.706, 10.545], [-6.622, 12.685, 10.55], [-2.18, 4.02, 10.573], [-7.754, 8.307, 10.553], [1.097, 8.352, 10.564], [-3.319, 8.345, 10.586], [-3.352, 13.468, 13.079], [1.136, 4.718, 13.098], [-3.32, 4.738, 11.998], [-2.217, 9.118, 12.015], [-6.743, 9.152, 13.043], [2.148, 9.263, 13.08], [-4.434, 9.747, 12.083], [-0.032, 0.97, 12.098], [0.047, 9.808, 12.128], [-1.122, 14.136, 12.064], [-5.57, 14.045, 12.182], [-1.069, 5.399, 12.134], [-3.377, 15.802, 12.483], [1.098, 7.148, 12.487], [-3.265, 7.086, 12.477], [-2.196, 11.54, 12.475], [-6.646, 11.385, 12.39], [-2.147, 2.804, 12.443], [-4.459, 12.076, 12.802], [0.074, 3.301, 12.696], [0.025, 12.158, 12.766], [-5.551, 7.773, 12.917], [3.235, 7.766, 12.533], [-1.107, 7.902, 12.86], [-8.705, 24.654, 14.83], [-9.692, 27.255, 14.64], [-10.591, 29.871, 14.705], [-3.604, 19.048, 14.687], [-4.866, 21.568, 14.628], [-5.784, 24.123, 14.701], [-6.819, 26.7, 14.278], [-7.843, 29.257, 14.82], [-8.84, 31.881, 14.811], [-2.87, 23.524, 14.865], [-3.978, 26.134, 14.656], [-4.96, 28.681, 14.747], [-6.106, 31.269, 14.649], [-11.379, 25.201, 14.864], [-1.004, 25.68, 14.61], [-2.118, 28.118, 14.91], [-7.648, 22.124, 14.279], [-7.32, 23.646, 16.855], [-8.322, 26.259, 16.844], [-9.402, 28.804, 16.898], [-11.203, 26.795, 16.914], [-3.415, 20.641, 16.825], [-4.498, 23.166, 16.885], [-5.533, 25.729, 16.837], [-6.52, 28.256, 16.879], [-7.549, 30.853, 16.908], [-1.559, 22.667, 16.977], [-2.621, 25.228, 16.874], [-3.713, 27.763, 16.903], [-4.692, 30.34, 16.804], [-10.157, 24.16, 16.942], [-8.609, 33.448, 16.919], [-0.745, 27.262, 16.906], [-6.311, 21.129, 16.895], [-8.613, 24.679, 19.108], [-9.652, 27.243, 19.108], [-10.691, 29.808, 19.108], [-3.676, 19.038, 19.108], [-4.715, 21.602, 19.108], [-5.754, 24.166, 19.108], [-6.794, 26.731, 19.108], [-7.833, 29.295, 19.108], [-8.872, 31.859, 19.108], [-2.896, 23.653, 19.108], [-3.935, 26.218, 19.108], [-4.975, 28.782, 19.108], [-6.014, 31.346, 19.108], [-11.471, 25.192, 19.108], [-1.077, 25.705, 19.108], [-2.116, 28.269, 19.108], [-7.573, 22.115, 19.108], [-7.313, 23.653, 21.333], [-8.353, 26.218, 21.333], [-9.392, 28.782, 21.333], [-11.211, 26.731, 21.333], [-3.416, 20.576, 21.333], [-4.455, 23.141, 21.333], [-5.494, 25.705, 21.333], [-6.534, 28.269, 21.333], [-7.573, 30.834, 21.333], [-1.597, 22.628, 21.333], [-2.636, 25.192, 21.333], [-3.676, 27.756, 21.333], [-4.715, 30.321, 21.333], [-10.172, 24.166, 21.333], [-8.613, 33.398, 21.333], [-0.817, 27.244, 21.333], [-6.274, 21.089, 21.333]]}, "structure_relaxed_by_DFT": {"cell_angstrom": [[4.417, 8.719, 0.0], [-8.835, 8.719, 0.0], [0.0, 0.0, 26.833]], "elements": ["B", "B", "B", "B", "B", "B", "W", "W", "W", "W", "W", "W", "W", "W", "W", "W", "W", "W", "B", "B", "B", "B", "B", "B", "B", "B", "B", "B", "B", "B", "W", "W", "W", "W", "W", "W", "W", "W", "W", "W", "W", "W", "B", "B", "B", "B", "B", "B", "B", "B", "B", "B", "B", "B", "W", "W", "W", "W", "W", "W", "W", "W", "W", "W", "W", "W", "B", "B", "B", "B", "B", "B", "B", "B", "B", "B", "B", "B", "W", "W", "W", "W", "W", "W", "W", "W", "W", "W", "W", "W", "B", "B", "B", "B", "B", "B", "Re", "Re", "Re", "Re", "Re", "Re", "Re", "Re", "Re", "Re", "Re", "Re", "Re", "Re", "Re", "Re", "Re", "Re", "Re", "Re", "Re", "Re", "Re", "Re", "Re", "Re", "Re", "Re", "Re", "Re", "Re", "Re", "Re", "Re", "Re", "Re", "Re", "Re", "Re", "Re", "Re", "Re", "Re", "Re", "Re", "Re", "Re", "Re", "Re", "Re", "Re", "Re", "Re", "Re", "Re", "Re", "Re", "Re", "Re", "Re", "Re", "Re", "Re", "Re", "Re", "Re", "Re", "Re"], "positions_angstrom": [[-5.533, 6.413, 5.5], [-5.533, 15.132, 5.5], [-1.116, 6.413, 5.5], [-4.404, 10.772, 5.5], [0.013, 2.053, 5.5], [0.013, 10.772, 5.5], [-2.214, 11.353, 5.838], [-6.631, 11.353, 5.838], [-2.214, 2.634, 5.838], [-3.307, 15.713, 5.838], [1.11, 6.994, 5.838], [-3.307, 6.994, 5.838], [-1.119, 8.739, 6.148], [-5.537, 8.739, 6.148], [3.298, 8.739, 6.148], [-4.402, 13.098, 6.148], [0.016, 4.379, 6.148], [-4.402, 4.379, 6.148], [-2.165, 13.721, 5.744], [2.252, 5.002, 5.744], [-2.165, 5.002, 5.744], [-3.356, 9.361, 5.743], [-7.773, 9.361, 5.743], [1.062, 9.361, 5.743], [-3.326, 14.515, 7.663], [1.091, 5.796, 7.663], [-3.326, 5.796, 7.663], [-2.195, 10.156, 7.663], [-6.613, 10.156, 7.663], [2.222, 10.156, 7.663], [-4.392, 10.815, 7.854], [0.025, 2.096, 7.854], [0.025, 10.815, 7.854], [-5.547, 6.456, 7.854], [-5.547, 15.174, 7.854], [-1.129, 6.456, 7.854], [-7.73, 8.185, 8.246], [1.104, 8.185, 8.246], [-3.313, 8.185, 8.246], [-2.209, 12.545, 8.246], [-6.626, 12.545, 8.246], [-2.209, 3.826, 8.246], [-4.417, 13.21, 8.42], [0.0, 4.491, 8.42], [-4.417, 4.491, 8.42], [-1.104, 8.85, 8.42], [-5.522, 8.85, 8.42], [3.313, 8.85, 8.42], [-1.117, 13.954, 9.782], [-5.525, 13.944, 9.852], [-1.08, 5.249, 9.825], [-4.429, 9.588, 9.798], [-0.012, 0.852, 9.809], [0.025, 9.616, 9.821], [-2.192, 10.292, 9.949], [-6.64, 10.265, 9.915], [2.219, 10.285, 9.925], [-3.33, 14.637, 9.935], [1.101, 5.925, 9.939], [-3.301, 5.939, 9.932], [-5.542, 7.638, 10.407], [3.276, 7.599, 10.358], [-1.085, 7.658, 10.434], [-4.414, 11.976, 10.398], [0.013, 3.258, 10.383], [0.027, 12.014, 10.399], [-2.219, 12.686, 10.53], [-6.631, 12.66, 10.533], [-2.189, 4.0, 10.558], [-7.732, 8.281, 10.538], [1.103, 8.34, 10.557], [-3.31, 8.331, 10.554], [-3.351, 13.5, 13.048], [1.152, 4.775, 13.05], [-3.321, 4.735, 11.981], [-2.222, 9.107, 11.992], [-6.745, 9.163, 12.993], [2.146, 9.282, 13.038], [-4.429, 9.729, 12.05], [-0.036, 0.951, 12.07], [0.013, 9.814, 12.121], [-1.111, 14.119, 12.022], [-5.546, 14.046, 12.149], [-1.079, 5.402, 12.129], [-3.365, 15.801, 12.476], [1.092, 7.157, 12.485], [-3.279, 7.086, 12.438], [-2.212, 11.53, 12.46], [-6.646, 11.391, 12.393], [-2.142, 2.802, 12.439], [-4.462, 12.058, 12.817], [0.073, 3.271, 12.724], [0.025, 12.161, 12.758], [-5.516, 7.759, 12.91], [3.258, 7.73, 12.522], [-1.117, 7.877, 12.84], [-8.676, 24.708, 14.831], [-9.697, 27.289, 14.602], [-10.533, 29.896, 14.662], [-3.607, 19.091, 14.67], [-4.859, 21.626, 14.614], [-5.794, 24.155, 14.71], [-6.837, 26.724, 14.262], [-7.824, 29.277, 14.852], [-8.845, 31.901, 14.816], [-2.873, 23.55, 14.865], [-3.951, 26.159, 14.632], [-4.946, 28.725, 14.748], [-6.135, 31.314, 14.591], [-11.383, 25.239, 14.869], [-0.97, 25.698, 14.574], [-2.123, 28.15, 14.905], [-7.642, 22.15, 14.273], [-7.33, 23.69, 16.816], [-8.312, 26.325, 16.794], [-9.404, 28.875, 16.869], [-11.18, 26.862, 16.864], [-3.42, 20.714, 16.782], [-4.47, 23.256, 16.864], [-5.515, 25.795, 16.77], [-6.523, 28.304, 16.845], [-7.522, 30.926, 16.872], [-1.541, 22.735, 16.937], [-2.603, 25.314, 16.815], [-3.692, 27.833, 16.89], [-4.705, 30.404, 16.76], [-10.168, 24.234, 16.892], [-8.609, 33.52, 16.882], [-0.724, 27.348, 16.863], [-6.291, 21.19, 16.82], [-8.606, 24.707, 19.069], [-9.646, 27.271, 19.069], [-10.685, 29.835, 19.069], [-3.669, 19.065, 19.069], [-4.709, 21.63, 19.069], [-5.748, 24.194, 19.069], [-6.788, 26.758, 19.069], [-7.827, 29.322, 19.069], [-8.866, 31.887, 19.069], [-2.89, 23.681, 19.069], [-3.929, 26.245, 19.069], [-4.968, 28.81, 19.069], [-6.008, 31.374, 19.069], [-11.465, 25.22, 19.069], [-1.071, 25.732, 19.069], [-2.11, 28.297, 19.069], [-7.567, 22.142, 19.069], [-7.307, 23.681, 21.294], [-8.347, 26.245, 21.294], [-9.386, 28.81, 21.294], [-11.205, 26.758, 21.294], [-3.41, 20.604, 21.294], [-4.449, 23.168, 21.294], [-5.488, 25.732, 21.294], [-6.528, 28.297, 21.294], [-7.567, 30.861, 21.294], [-1.59, 22.655, 21.294], [-2.63, 25.22, 21.294], [-3.669, 27.784, 21.294], [-4.709, 30.348, 21.294], [-10.166, 24.194, 21.294], [-8.606, 33.426, 21.294], [-0.811, 27.271, 21.294], [-6.268, 21.117, 21.294]]}, "notes_on_the_results": {"warnings": ["The ceramic's top, from which the height is taken, is at its highest B, and 0.35 Å above the bare face's. Of the atoms in its outer 1 Å, 7 of 12 B have risen by 0.12 to 0.59 Å, 2 of 12 W have risen by 0.11 to 0.12 Å and 3 of 12 B have sunk by 0.18 to 0.48 Å. The rest have kept their heights within 0.1 Å."]}, "run_times": ["search of a film's placings with PET-MAD (164 atoms): 165 s on 16 vCPUs (AMD EPYC).", "r²SCAN+rVV10 relaxation of a slab, 5 runs (68 to 164 atoms): 39 to 1,026 s each on 16 vCPUs (AMD EPYC, Intel Xeon)."]}